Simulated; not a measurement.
{"formula": "CrMnRh4Al2", "space_group": "P4/mmm", "property": "electric field gradients and quadrupole couplings", "method": {"name": "r²SCAN", "program": "dft", "known_error": "In our tests on 74 crystals, none a known magnet or with a U, 83 quadrupole couplings lay typically 10% from the measured ones, but small ones can be far off, and in four salts with nearly degenerate d orbitals Fe's Mössbauer splittings were mostly 1.6 to 3 times too large."}, "notes": ["The gradients are for atoms at rest. Vzz is the tensor's principal value of largest size. A coupling is the size of eQVzz/h, for the isotope's tabulated quadrupole moment Q (Stone, IAEA, INDC(NDS)-0833, 2021). A site's number counts its element's sites in the structure's order.", "The gradients are those of the magnetic state, whose order, uneven filling of the orbitals or slight distortion can give a site a gradient or an asymmetry that the structure's symmetry forbids. Where it makes a site's atoms differ, the largest is given. An NQR line leaves out the hyperfine field of that order, which would split it.", "The remaining notes are on the crystal's structure and ground state.", "r²SCAN puts the magnetic metals Cr, Fe and Co too low in energy beside many of their compounds, so one that has been made can seem unstable, most of all where that element is among its competing phases.", "r²SCAN can give a metal moments that are too large, or that the real one lacks, and can choose the wrong order."], "caution": "Some of these results are doubtful; see the notes after them.", "structure": {"cell": {"a": 4.24, "c": 6.026}, "sites": [["Cr", "1a", 0, 0, 0], ["Mn", "1d", 0.5, 0.5, 0.5], ["Rh", "4i", 0, 0.5, 0.2461], ["Al", "1b", 0, 0, 0.5], ["Al", "1c", 0.5, 0.5, 0]], "relaxed_in": "r²SCAN", "starting_structure": "a calculated one from the Open Quantum Materials Database"}, "values": {"sites": {"Cr": {"Vzz_1e21_V_per_m2": 1.96, "asymmetry": 0.0, "isotope": "53Cr", "quadrupole_coupling_size_MHz": 7.11, "highest_NQR_line_MHz": 3.56}, "Mn": {"Vzz_1e21_V_per_m2": -0.28, "asymmetry": 0.0, "isotope": "55Mn", "quadrupole_coupling_size_MHz": 2.21, "highest_NQR_line_MHz": 0.663}, "Rh": {"Vzz_1e21_V_per_m2": 2.64, "asymmetry": 0.71}, "Al1": {"Vzz_1e21_V_per_m2": -0.03}, "Al2": {"Vzz_1e21_V_per_m2": 0.01}}}, "ground_state": {"method": "r²SCAN", "program": "dft", "energy_above_hull_meV_per_atom": 9, "magnetic_order": "antiferromagnetic"}, "notes_on_the_results": {"notes": ["At Al1, a coarser mesh of k-points changes the gradient by 42%.", "By Löwdin's projections, Al1's p orbital along the axis of Vzz holds 0.79 electrons, and the two across it 0.80 each on average; Al2's p orbital along the axis of Vzz holds 0.80 electrons, and the two across it 0.79 each on average. These counts move charge from anions to cations, so they compare only between sites with like neighbours, and to about 0.03 electron. In our tests an imbalance of under 0.2 electron followed the gradient poorly.", "At Cr, Mn and Rh, a coarser mesh of k-points may change the gradient by up to a quarter, or by 0.04 × 10²¹ V/m² where it is small.", "At Al1 the asymmetry comes out as 0.00, with Vzz along c, and 27Al's coupling and highest NQR line as 0.095 and 0.029 MHz. Only Vzz is given as a value, and it shows only that the gradient is near zero, since in a metal so small a one may be mostly the k-mesh's noise.", "At Al2 the asymmetry comes out as 0.00, with Vzz along c, and 27Al's coupling and highest NQR line as 0.051 and 0.015 MHz. Only Vzz is given as a value, and it shows only that the gradient is near zero, since in a metal so small a one may be mostly the k-mesh's noise.", "The remaining notes are on the crystal's structure and ground state.", "In its magnetic order, a distortion shifts atoms by up to 0.02 Å, which is averaged out in the structure that is given."]}, "run_times": {"this_property": ["r²SCAN single point with electric field gradients, 2 runs (32 atoms, spin-polarised): 36 s (128 k-points) and 49 s (216 k-points) on 16 vCPUs (AMD EPYC).", "r²SCAN single point (32 atoms, 216 k-points, spin-polarised): 63 s on 16 vCPUs (AMD EPYC).", "Together these used 39 vCPU-minutes."]}}